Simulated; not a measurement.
{"formula": "WCrAsO", "space_group": "P4/nmm", "property": "relaxed structure and formation energy", "method": {"name": "r²SCAN", "program": "dft", "known_error": "On magnetic metals in our tests, it missed measured formation enthalpies by 0.08 eV per atom and volumes by 2% on average. Its competing phases and elements may have used any of our builds. Put on one zero, their energies agreed within 0.13 meV per atom in nine of ten, but about one magnetic run in fifty ended in another state."}, "notes": ["The values with spin–orbit coupling rest on a further run, with no atom moved and the spins started along c. All the others leave it out.", "The hull is built from a list of measured and predicted phases of these elements, in the same method. Most of those were relaxed by a learned potential and then loosely by DFT, which in a few left the potential's cell as it was.", "In our tests the cohesive energies of 22 transition metals missed by 0.4 eV per atom on average, and a compound carries its elements' errors in proportion.", "The states at the Fermi level are averaged over about 0.1 eV.", "Our list of phases has no other structure of this formula, so none was compared.", "r²SCAN can give a metal moments that are too large, or that the real one lacks, and can choose the wrong order."], "caution": "Some of these results are doubtful; see the notes after them.", "values": {"formation_energy_eV_per_atom": -0.85, "energy_above_hull_meV_per_atom": 259, "cohesive_energy_eV_per_atom": 5.14, "band_gap_eV": 0.0, "states_at_fermi_level_per_eV_per_atom": 0.28, "unenhanced_sommerfeld_coefficient_mJ_per_K2_per_mol_of_atoms": 0.66, "density_g_per_cm3": 7.8, "volume_Å3_per_atom": 17.4, "magnetic_order": "antiferromagnetic", "kind_of_order_is_decided_in_this_method": true, "net_moment_μB_per_formula_unit": 0.0, "formation_energy_with_spin_orbit_eV_per_atom": -0.843, "band_gap_with_spin_orbit_eV": 0.0, "states_at_fermi_level_with_spin_orbit_per_eV_per_atom": 0.27, "dimensions_of_bonding": 3, "is_polar": false, "nearest_neighbours_Å": {"Cr–O": 1.97, "Cr–As": 2.53, "W–As": 2.59}, "neighbours": {"W": "4 As at 2.59 Å and 4 W at 2.71 Å [WAs₄ tetrahedron, angles 95 to 117°]", "Cr": "4 O at 1.97 Å and 1 As at 2.53 Å [CrO₄As square pyramid]", "As": "1 Cr at 2.53 Å and 4 W at 2.59 Å", "O": "4 Cr at 1.97 Å"}, "shortest_distances_of_other_pairs_Å": {"Cr–Cr": 2.87}, "lowest_mixture_of_other_formulas": [{"formula": "Cr2O3", "space_group": "R-3c", "share_of_atoms": 0.417, "formation_energy_eV_per_atom": -2.435, "structure_is_from": "the Materials Project"}, {"formula": "W2As3", "space_group": "C2/m", "share_of_atoms": 0.278, "formation_energy_eV_per_atom": -0.098, "structure_is_from": "the Materials Project"}, {"formula": "CrAs", "space_group": "P6_3/mmc", "share_of_atoms": 0.167, "formation_energy_eV_per_atom": -0.404, "structure_is_from": "the Materials Project"}, {"formula": "W", "share_of_atoms": 0.139}], "energy_above_that_mixture_meV_per_atom": 259}, "structure": {"origin_choice": 2, "cell": {"a": 3.827, "c": 9.505}, "sites": [["W", "2a", 0.75, 0.25, 0], ["Cr", "2c", 0.25, 0.25, 0.5498], ["As", "2c", 0.25, 0.25, 0.8165], ["O", "2b", 0.75, 0.25, 0.5]], "relaxed_in": "r²SCAN", "before_relaxation": {"source": "a calculated one from the Open Quantum Materials Database", "space_group": "P4/nmm", "origin_choice": 2, "cell": {"a": 3.908, "c": 8.815}, "sites": [["W", "2a", 0.75, 0.25, 0], ["Cr", "2c", 0.25, 0.25, 0.4476], ["As", "2c", 0.25, 0.25, 0.8021], ["O", "2b", 0.75, 0.25, 0.5]]}}, "notes_on_the_results": {"notes": ["DFT reaches this structure both by itself and after a learned potential has taken the relaxation's first steps. No distortion of lower symmetry was looked for, except any that an order of spins or orbitals brings, so the crystal may be unstable against one.", "The crystal's relaxation moved far from the starting structure.", "Through its 4 As, W shares edges with 4 W, and corners with 4 W (W–As–W 95°) and 4 Cr. Through its 1 As and 4 O, Cr shares edges with 4 Cr, and corners with 4 W and 4 Cr (Cr–O–Cr 152°).", "The formation energy is relative to bcc W, antiferromagnetic bcc Cr, black As (not its usual form) and O₂ molecules.", "Its electrons could fill whole bands, but these overlap the next by at least 1.36 eV."]}, "run_times": {"relaxation_and_ground_state": ["The learned potential PET-OMat, first guess at the structure, which DFT may not use (8 atoms): 15 s on 4 vCPUs (Intel Xeon).", "r²SCAN single point, 24 runs: from 8 s (8 atoms, 64 k-points, spin-polarised) to 71 s (8 atoms, 648 k-points, spin-polarised) on 4 vCPUs, summing to 11 min.", "r²SCAN single point, 14 runs (spin-polarised): from 8 s (16 atoms, 128 k-points, light settings) to 44 s (32 atoms, 64 k-points, light settings) on 16 vCPUs, summing to 3.8 min.", "r²SCAN relaxation, 24 runs (spin-polarised): from 9 s (8 atoms, 256 k-points, 6 steps) to 2.5 min (32 atoms, 90 k-points, 10 steps) on 16 vCPUs, summing to 14 min.", "r²SCAN relaxation (8 atoms, 100 k-points, spin-polarised, 7 steps): 13 s on 4 vCPUs (Intel Xeon).", "r²SCAN single point with band energies (16 atoms, 324 k-points, bands at 111 k-points, spin-polarised): 54 s on 16 vCPUs (Intel Xeon).", "r²SCAN single point with density of states (16 atoms, 98 k-points, 784-point k-mesh for the density of states, spin-polarised): 23 s on 16 vCPUs (Intel Xeon).", "r²SCAN+SOC single point with density of states (16 atoms, 98 k-points, 784-point k-mesh for the density of states): 68 s on 16 vCPUs (Intel Xeon).", "Together these used 6.2 vCPU-hours."]}}